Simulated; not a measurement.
{"formula": "TbB4", "space_group": "P4/mbm", "property": "the elastic constants, and the bulk, shear and Young's moduli", "method": {"name": "small strains, starting from the crystal as relaxed in SCAN", "program": "VASP 6.6.1", "run_in": "SCAN", "as_run": ["VASP strained the relaxed crystal, in SCAN."], "in_general": "The cell is strained slightly along each independent direction, its atoms are relaxed, and the elastic constants are read from the stresses, in the ground state's own method and magnetic order. The moduli are Hill's means for a dense polycrystal at 0 K. They say how a perfect crystal gives at first, and nothing of when it yields or breaks. Our DFT code, VASP or ABINIT gives the forces and stresses, and our own scripts fit the constants to them. Outside our DFT code they also relax the atoms, and they correct VASP's stress for its cutoff.", "caveats": ["Our PAW files hold the 4f electrons of Tb in the core, as those of a trivalent ion, so its 4f moments and levels are left out unless a method treats that shell by name."]}, "notes": ["VASP strained the relaxed crystal, in SCAN."], "values": {"bulk_modulus_in_GPa": 189, "shear_modulus_in_GPa": 152, "Young's_modulus_in_GPa": 360}, "structure": {"cell": {"a": 7.078, "c": 4.014}, "sites": [["Tb", "4g", 0.1819, 0.6819, 0], ["B", "4e", 0, 0, 0.2031], ["B", "4h", 0.4128, 0.9128, 0.5], ["B", "8j", 0.0385, 0.1758, 0.5]], "relaxed_in": "SCAN", "starting_structure": "a measured one from the Crystallography Open Database"}, "notes_on_the_results": {"notes": ["Elastic constants in GPa (atoms relaxed under strains of about 2%, x along a and y in the plane of a and b): C₁₁ = 470, C₁₂ = 80.4, C₁₃ = 36.3, C₃₃ = 458, C₄₄ = 116, C₆₆ = 140.", "A polycrystal, by Hill's mean: bulk modulus 189 GPa, shear modulus 152 GPa, Young's modulus 360 GPa, Poisson's ratio 0.18."]}, "run_times": {"this_calculation": ["The learned potential PET-OMat, finite-difference Hessian to precondition DFT's relaxation, 4 runs (20 atoms): 18 to 22 s each on 4 vCPUs (AMD EPYC), summing to 77 s.", "VASP, SCAN relaxation in a fixed cell for the elastic constants, 3 runs (20 atoms, 896 k-points, 3 steps): 7.8 to 13 min each on 32 vCPUs, summing to 30 min.", "VASP, SCAN relaxation in a fixed cell for the elastic constants (20 atoms, 896 k-points, 3 steps): 12 min on 16 vCPUs (AMD EPYC).", "Together these used 19 vCPU-hours."]}}